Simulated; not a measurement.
{"formula": "Au2Sb", "space_group": "C2/m", "property": "plasma frequency and Fermi velocity", "method": {"name": "r²SCAN", "program": "The DFT code and BoltzTraP2 26.3.1", "known_error": "In our tests on 28 metals, its plasma frequencies missed the measured ones by 13% in the median and were mostly too high, most of all in the magnets Fe and FeSn, at 1.7 and 2.6 times the measured."}, "notes": ["BoltzTraP2 interpolated the bands from 3416 irreducible k-points. The sums over the Fermi surface are at 300 K, without spin–orbit coupling. The plasma frequency is Drude's, unscreened. All electrons are taken to have one mean free path λ, which isn't calculated. Correlations that make electrons heavier are left out."], "values": {"plasma_frequency_eV": 5.59, "rms_fermi_velocity_1e5_m_per_s": 8.51, "resistivity_times_mean_free_path_1e-16_ohm_m2": 14.1, "lowest_plasma_frequency_eV": 4.71, "highest_plasma_frequency_eV": 6.04, "resistivity_times_mean_free_path_along_best_axis_1e-16_ohm_m2": 12.4, "resistivity_times_mean_free_path_along_worst_axis_1e-16_ohm_m2": 17.9}, "structure": {"cell": {"a": 11.692, "b": 3.853, "c": 6.251, "beta": 111.03}, "sites": [["Au", "4i", 0.0832, 0, 0.3527], ["Au", "4i", 0.3958, 0, 0.2802], ["Sb", "4i", 0.3047, 0, 0.814]], "relaxed_in": "r²SCAN", "starting_structure": "a calculated one from the Alexandria database"}, "ground_state": {"method": "r²SCAN", "program": "dft", "energy_above_hull_meV_per_atom": 49, "magnetic_order": "none"}, "notes_on_the_results": {"notes": ["The plasma frequency is 6.04 eV along b, 5.91 at 6° from [10−1] and 4.71 at 29° from [101], with a root mean square of 5.59. On their own k-mesh, these sums have 0.36 states per eV and atom at the Fermi level.", "The resistivity times λ is 12.4 × 10⁻¹⁶ Ω m² along b, 13.1 at 8° from [10−1] and 17.9 at 28° from [101], with a harmonic mean of 14.1.", "The remaining notes are on the crystal's structure and ground state.", "Another structure of this formula, one from Alexandria in space group Pnma, lies 9 meV per atom below the crystal."]}, "run_times": {"this_property": ["r²SCAN single point with band energies (6 atoms, 360 k-points, bands at 164 k-points): 23 s on 4 vCPUs (AMD EPYC).", "r²SCAN single point with band energies, 8 runs (6 atoms, 360 k-points): from 11 s (bands at 320 k-points) to 20 s (bands at 1,241 k-points) on 16 vCPUs (AMD EPYC), summing to 2.0 min.", "BoltzTraP2, band interpolation and Boltzmann transport, 3 runs (6 atoms, 4 bands): from 8 s (437 irreducible k-points) to 14 s (1,241 irreducible k-points) on 4 vCPUs (AMD EPYC), summing to 32 s.", "BoltzTraP2, band interpolation and Boltzmann transport (6 atoms, 4 bands, 3,416 irreducible k-points): 39 s on 32 vCPUs (AMD EPYC).", "Together these used 57 vCPU-minutes."]}}